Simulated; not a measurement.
{"formula": "Bi2CuScSe5", "space_group": "Cmc2_1", "property": "band gap", "method": {"name": "HSE06, without phonons or spin–orbit coupling, but for the values that name the coupling", "program": "dft", "known_error": "In our tests on 56 compounds of Tl, Pb or Bi, HSE06 without spin–orbit coupling missed the measured gap by 0.5 eV on average, and was usually too wide."}, "notes": ["The change that spin–orbit coupling makes to the gap is from HSE06 made self-consistent with it.", "In our tests on 16 gaps under 4 eV, HSE06 with the coupling was 0.2 eV narrower than measured on average, and it can be 1 eV narrower in an ionic crystal.", "The remaining notes are on the crystal's structure and ground state.", "The ground state's band edges weren't searched for again with spin–orbit coupling, so its gap with that may be too wide. The ground state's two gaps alone don't show whether spin–orbit coupling has inverted the bands."], "values": {"band_gap_eV": 1.23, "gap_type": "direct", "valence_top_at": "Γ", "conduction_bottom_at": "Γ", "least_direct_gap_eV": 1.23, "band_gap_with_spin_orbit_eV": 0.87, "least_direct_gap_with_spin_orbit_eV": 0.87}, "structure": {"cell": {"a": 3.994, "b": 18.183, "c": 12.387}, "sites": [["Bi", "4a", 0, 0.0962, 0], ["Bi", "4a", 0, 0.1402, 0.4013], ["Cu", "4a", 0, 0.4231, 0.1891], ["Sc", "4a", 0, 0.1968, 0.7358], ["Se", "4a", 0, 0.0503, 0.7875], ["Se", "4a", 0, 0.2909, 0.3893], ["Se", "4a", 0, 0.3062, 0.0926], ["Se", "4a", 0, 0.3501, 0.7444], ["Se", "4a", 0, 0.4922, 0.0246]], "relaxed_in": "r²SCAN+rVV10", "starting_structure": "a calculated one from the Alexandria database"}, "ground_state": {"method": "r²SCAN+rVV10", "program": "dft", "energy_above_hull_meV_per_atom": 28, "band_gap_eV": 0.73, "band_gap_with_spin_orbit_eV": 0.47, "magnetic_order": "none"}, "run_times": {"this_property": ["HSE06 single point with band energies (18 atoms, 60 k-points, bands at 5 k-points): 64 s on 32 vCPUs (AMD EPYC).", "HSE06 single point with band energies, 2 runs (18 atoms): 56 s (10 k-points, bands at 5 k-points) and 63 s (24 k-points, bands at 6 k-points) on 16 vCPUs (AMD EPYC).", "HSE06 single point (18 atoms, 60 k-points): 44 s on 32 vCPUs (Intel Xeon).", "HSE06+SOC single point (18 atoms, 24 k-points): 4.3 min on 32 vCPUs (AMD EPYC).", "Together these used 3.8 vCPU-hours."]}}